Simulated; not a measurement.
{"formula": "C18H38N4O8", "space_group": "P-1", "property": "electric field gradients and quadrupole couplings", "method": {"name": "r²SCAN+rVV10", "program": "dft", "known_error": "In our tests on 74 crystals, 83 quadrupole couplings of various elements lay typically 10% from the measured ones, and within 25% four times in five, though small ones can be far off."}, "notes": ["The gradients are for atoms at rest. Vzz is the tensor's principal value of largest size. A coupling is the size of eQVzz/h, for the isotope's tabulated quadrupole moment Q (Stone, IAEA, INDC(NDS)-0833, 2021). A site's number counts its element's sites in the structure's order.", "Our tests had no ²H, and no ¹⁴N in a molecule. Where water or a CH₃, NH₃ or NH₄ group turns, a measured coupling is an average, and can be far smaller.", "The remaining notes are on the crystal's structure and ground state.", "In a crystal of molecules, the gap in r²SCAN+rVV10 was typically 35 to 45% narrower than by G₀W₀ in our tests."], "caution": "Some of these results are doubtful; see the notes after them.", "values": {"sites": {"C1": {"Vzz_1e21_V_per_m2": -0.58, "asymmetry": 0.33}, "C2": {"Vzz_1e21_V_per_m2": 0.75, "asymmetry": 0.89}, "C3": {"Vzz_1e21_V_per_m2": 4.13, "asymmetry": 0.36}, "C4": {"Vzz_1e21_V_per_m2": 4.05, "asymmetry": 0.44}, "C5": {"Vzz_1e21_V_per_m2": -0.79, "asymmetry": 0.87}, "C6": {"Vzz_1e21_V_per_m2": -0.88, "asymmetry": 0.81}, "C7": {"Vzz_1e21_V_per_m2": -0.63, "asymmetry": 0.44}, "C8": {"Vzz_1e21_V_per_m2": 3.4, "asymmetry": 0.23}, "C9": {"Vzz_1e21_V_per_m2": 3.41, "asymmetry": 0.22}, "H1": {"Vzz_1e21_V_per_m2": 2.71, "asymmetry": 0.02, "isotope": "2H", "quadrupole_coupling_size_MHz": 0.188, "highest_NQR_line_MHz": 0.141}, "H2": {"Vzz_1e21_V_per_m2": 2.67, "asymmetry": 0.03, "isotope": "2H", "quadrupole_coupling_size_MHz": 0.185, "highest_NQR_line_MHz": 0.14}, "H3": {"Vzz_1e21_V_per_m2": 2.68, "asymmetry": 0.02, "isotope": "2H", "quadrupole_coupling_size_MHz": 0.185, "highest_NQR_line_MHz": 0.14}, "H4": {"Vzz_1e21_V_per_m2": 2.71, "asymmetry": 0.01, "isotope": "2H", "quadrupole_coupling_size_MHz": 0.187, "highest_NQR_line_MHz": 0.141}, "H5": {"Vzz_1e21_V_per_m2": 3.0, "asymmetry": 0.1, "isotope": "2H", "quadrupole_coupling_size_MHz": 0.207, "highest_NQR_line_MHz": 0.161}, "H6": {"Vzz_1e21_V_per_m2": 2.72, "asymmetry": 0.03, "isotope": "2H", "quadrupole_coupling_size_MHz": 0.188, "highest_NQR_line_MHz": 0.142}, "H7": {"Vzz_1e21_V_per_m2": 3.4, "asymmetry": 0.11, "isotope": "2H", "quadrupole_coupling_size_MHz": 0.235, "highest_NQR_line_MHz": 0.183}, "H8": {"Vzz_1e21_V_per_m2": 3.34, "asymmetry": 0.13, "isotope": "2H", "quadrupole_coupling_size_MHz": 0.23, "highest_NQR_line_MHz": 0.18}, "H9": {"Vzz_1e21_V_per_m2": 1.98, "asymmetry": 0.04, "isotope": "2H", "quadrupole_coupling_size_MHz": 0.137, "highest_NQR_line_MHz": 0.104}, "H10": {"Vzz_1e21_V_per_m2": 2.73, "asymmetry": 0.01, "isotope": "2H", "quadrupole_coupling_size_MHz": 0.189, "highest_NQR_line_MHz": 0.142}, "H11": {"Vzz_1e21_V_per_m2": 2.75, "asymmetry": 0.04, "isotope": "2H", "quadrupole_coupling_size_MHz": 0.19, "highest_NQR_line_MHz": 0.144}, "H12": {"Vzz_1e21_V_per_m2": 2.7, "asymmetry": 0.06, "isotope": "2H", "quadrupole_coupling_size_MHz": 0.187, "highest_NQR_line_MHz": 0.143}, "H13": {"Vzz_1e21_V_per_m2": 2.69, "asymmetry": 0.03, "isotope": "2H", "quadrupole_coupling_size_MHz": 0.186, "highest_NQR_line_MHz": 0.141}, "H14": {"Vzz_1e21_V_per_m2": 2.77, "asymmetry": 0.06, "isotope": "2H", "quadrupole_coupling_size_MHz": 0.192, "highest_NQR_line_MHz": 0.147}, "H15": {"Vzz_1e21_V_per_m2": 2.63, "asymmetry": 0.06, "isotope": "2H", "quadrupole_coupling_size_MHz": 0.182, "highest_NQR_line_MHz": 0.139}, "H16": {"Vzz_1e21_V_per_m2": 2.61, "asymmetry": 0.05, "isotope": "2H", "quadrupole_coupling_size_MHz": 0.18, "highest_NQR_line_MHz": 0.137}, "H17": {"Vzz_1e21_V_per_m2": 2.91, "asymmetry": 0.2, "isotope": "2H", "quadrupole_coupling_size_MHz": 0.201, "highest_NQR_line_MHz": 0.161}, "H18": {"Vzz_1e21_V_per_m2": 1.84, "asymmetry": 0.05, "isotope": "2H", "quadrupole_coupling_size_MHz": 0.127, "highest_NQR_line_MHz": 0.097}, "H19": {"Vzz_1e21_V_per_m2": 2.62, "asymmetry": 0.03, "isotope": "2H", "quadrupole_coupling_size_MHz": 0.181, "highest_NQR_line_MHz": 0.138}, "O1": {"Vzz_1e21_V_per_m2": -13.0, "asymmetry": 0.5, "isotope": "17O", "quadrupole_coupling_size_MHz": 8.06, "highest_NQR_line_MHz": 2.31}, "O2": {"Vzz_1e21_V_per_m2": -12.5, "asymmetry": 0.62, "isotope": "17O", "quadrupole_coupling_size_MHz": 7.72, "highest_NQR_line_MHz": 2.18}, "O3": {"Vzz_1e21_V_per_m2": -12.1, "asymmetry": 0.88, "isotope": "17O", "quadrupole_coupling_size_MHz": 7.49, "highest_NQR_line_MHz": 2.02}, "O4": {"Vzz_1e21_V_per_m2": -12.4, "asymmetry": 0.47, "isotope": "17O", "quadrupole_coupling_size_MHz": 7.68, "highest_NQR_line_MHz": 2.22}, "N1": {"Vzz_1e21_V_per_m2": -5.86, "asymmetry": 0.33, "Vzz_axis": "at 87° to the line to its nearest atom, an H", "isotope": "14N", "quadrupole_coupling_size_MHz": 2.9, "highest_NQR_line_MHz": 2.41}, "N2": {"Vzz_1e21_V_per_m2": -3.26, "asymmetry": 0.85, "Vzz_axis": "at 41° to the line to its nearest atom, an H", "isotope": "14N", "quadrupole_coupling_size_MHz": 1.61, "highest_NQR_line_MHz": 1.55}}}, "structure": {"cell": {"a": 5.758, "b": 7.625, "c": 12.574, "alpha": 76.97, "beta": 81.78, "gamma": 78.29}, "sites": [["C", "2i", 0.0018, 0.2376, 0.0507], ["C", "2i", 0.0787, 0.5563, 0.9578], ["C", "2i", 0.166, 0.8694, 0.8678], ["C", "2i", 0.1834, 0.3787, 0.3667], ["C", "2i", 0.2972, 0.6633, 0.3872], ["C", "2i", 0.3128, 0.5997, 0.1985], ["C", "2i", 0.3484, 0.514, 0.3184], ["C", "2i", 0.4464, 0.81, 0.339], ["C", "2i", 0.4563, 0.7519, 0.1543], ["H", "2i", 0.0015, 0.2029, 0.9706], ["H", "2i", 0.0774, 0.5258, 0.8767], ["H", "2i", 0.1075, 0.7241, 0.3889], ["H", "2i", 0.1233, 0.6548, 0.1927], ["H", "2i", 0.1507, 0.7768, 0.6109], ["H", "2i", 0.184, 0.1964, 0.0736], ["H", "2i", 0.1804, 0.9388, 0.6604], ["H", "2i", 0.1808, 0.1282, 0.4702], ["H", "2i", 0.2119, 0.9462, 0.2214], ["H", "2i", 0.2636, 0.5184, 0.9776], ["H", "2i", 0.3332, 0.6044, 0.472], ["H", "2i", 0.3526, 0.2995, 0.8446], ["H", "2i", 0.3662, 0.4952, 0.1485], ["H", "2i", 0.4063, 0.9193, 0.3848], ["H", "2i", 0.3629, 0.2459, 0.6627], ["H", "2i", 0.4216, 0.8189, 0.0703], ["H", "2i", 0.4617, 0.188, 0.4292], ["H", "2i", 0.4894, 1.0003, 0.1903], ["H", "2i", 0.4663, 0.5553, 0.6758], ["O", "2i", 0.0316, 0.5832, 0.6483], ["O", "2i", 0.0809, 0.9942, 0.7905], ["O", "2i", 0.2136, 0.8929, 0.5919], ["O", "2i", 0.3842, 0.8292, 0.8807], ["N", "2i", 0.2803, 0.2234, 0.43], ["N", "2i", 0.3948, 0.8915, 0.2241]], "relaxed_in": "r²SCAN+rVV10", "starting_structure": "a measured one from the Crystallography Open Database"}, "ground_state": {"method": "r²SCAN+rVV10", "program": "dft", "energy_above_hull_meV_per_atom": 76, "magnetic_order": "none"}, "notes_on_the_results": {"notes": ["By Löwdin's projections, N1's p orbital along the axis of Vzz holds 1.63 electrons, and the two across it 1.30 each on average; N2's p orbital along the axis of Vzz holds 1.44 electrons, and the two across it 1.27 each on average. These counts move charge from anions to cations, so they compare only between sites with like neighbours, and to about 0.03 electron. In our tests such counts followed large changes of a gradient, but not always those of about 10%.", "Where the asymmetry is near 1, Vzz's sign and axis say little.", "The remaining notes are on the crystal's structure and ground state.", "Its volume ends 7% smaller than in the measured structure from which it began. The calculation leaves out thermal and zero-point expansion."]}, "run_times": {"this_property": ["r²SCAN+rVV10 single point with electric field gradients (68 atoms, 96 k-points): 26 s on 16 vCPUs (AMD EPYC).", "r²SCAN+rVV10 single point (68 atoms, 96 k-points): 44 s on 16 vCPUs (AMD EPYC).", "Together these used 19 vCPU-minutes."]}}